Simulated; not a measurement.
{"property": "adsorption energy", "adsorbate": "SiF4", "adsorbate_name": "silicon tetrafluoride", "adsorbate_formula": "F4Si", "surface": "bare monoclinic HfO₂(001)", "series": ["Adsorption of the compounds SiX4 on bare monoclinic HfO₂(001), changing the ligands", "Adsorption of SiF4 on monoclinic HfO₂(001), changing how the surface is ended"], "definition": "The energy of the slab with one adsorbate, less those of the relaxed clean slab and the free adsorbate, so that a negative one means binding. It has no zero-point, thermal or spin–orbit term.", "method": "Plane-wave PAW DFT, with a dipole correction and Gaussian smearing of 0.01 eV, extrapolated to none. r²SCAN+rVV10 relaxed the slabs at a cutoff of 570 eV with the Γ point. rev-vdW-DF2, RPBE-D3, HSE06-D3 and ωB97M-V are self-consistent single points on those structures, at 510 eV (570 for ωB97M-V). D3 is the dftd3 library's, with zero damping for RPBE and Becke–Johnson damping for HSE06. The free adsorbate is in a box, at Γ. The DFT code's cutoffs are the middle of a smooth edge, and its single points have its search for lower electronic states. The slab's runs have no spin, and that with the adsorbate was tested for a magnetic state.", "slab": "The slab was cut from the bulk crystal, with 4 trilayers, of which the lowest is held. Its back is bare and relaxed. Its cell has 64 O and 32 Hf, and one adsorbate on one side, which is 0.95 per nm².", "search": "The learned potential PET-MAD with D3 and another learned potential proposed poses from 208 starts and 48 further moves. DFT took a few steps in 13 trials, and went on to relax 6. The search was for the whole molecule, and didn't look for its reactions, whose products may lie much lower. Starts were put in contact, so a barrier may lie between the gas and a structure here.", "known_errors": "Against 25 measured energies of small molecules on bare MgO, TiO₂ and ZnO, r²SCAN+rVV10 passed our check. It missed them by 0.12 eV on average (20% of their mean), always binding too strongly, and changes between like cases by 0.08 eV (23%). The other methods' errors in the energies were 9% in rev-vdW-DF2, 17% in RPBE-D3, 24% in HSE06-D3 and 19% in ωB97M-V. None of those adsorbates had F or Si, so this case counts as unchecked. In 76 adsorptions of molecules on silicon and, less often, its oxide and nitride, mostly weak ones, the mean differences from our values corrected to CCSD(T) were 8% (0.05 eV) for r²SCAN+rVV10, 10% for rev-vdW-DF2, 12% for ωB97M-V, 15% for RPBE-D3 and 17% for HSE06-D3. In 70 random cases, two searches that were at least as thorough as this one differed by over 0.05 eV in five (by up to 1.2 eV, or about 50%), and in a sixth only one of them found a minimum with the molecule whole. So a lower structure is missed in a few per cent or more. In 25 cases, 1.3 to 2 times the area moved the energy by 0.02 eV on average (1%), and 0.19 at most. In 27 cases on nine crystalline faces, a slab half as thick again moved it by 0.01 eV on average (1%) and 0.08 at most, but on rutile TiO₂(110) the thickness moved it by up to 0.3 eV (12%).", "notes": ["The energies here count from a higher, metastable form."], "adsorption_energy_eV": {"r²SCAN+rVV10": -2.62, "rev-vdW-DF2": -2.02, "RPBE-D3": -1.48, "HSE06-D3": -2.51, "ωB97M-V": -2.6}, "agreement": "The 5 functionals agree on the sign. They span 1.14 eV, or 44% of r²SCAN+rVV10's value.", "lower_product_from_another_start": {"about": "So in r²SCAN+rVV10 the whole adsorbate is at best metastable. The barrier to this wasn't calculated and may be high, and other products may lie lower.", "binding": "It is split into F3Si (bonded to the surface's Hf and O) and F (bonded to the surface's Hf). Within the adsorbate 1 Si–F bond opened. Within the slab 1 Hf–O bond opened and 1 Hf–O bond formed.", "energy_from_the_same_zero_eV": {"r²SCAN+rVV10": -3.26, "rev-vdW-DF2": -2.69, "RPBE-D3": -2.26, "HSE06-D3": -3.21, "ωB97M-V": -3.26}}, "in_r²SCAN+rVV10": {"geometry": {"about": "A bond here is a distance within 0.4 Å of the sum of two covalent radii, or 0.3 Å with H.", "binding": "Its Si is bonded to 1 O of the surface; 3 of its F are each bonded to 1 Hf of the surface. Within the slab 1 Hf–O bond opened and 1 Hf–O bond formed.", "bonds_to_the_surface": {"adsorbate Si (which had bonds to 4 F) to surface O (which had bonds to 2 Hf)": {"ang": [1.64], "bond_index_ICOBI": [0.78]}, "adsorbate F (which had bonds to 1 Si) to surface Hf (which had bonds to 5 O)": {"ang": [2.2, 2.29], "bond_index_ICOBI": [0.3, 0.26]}, "adsorbate F (which had bonds to 1 Si) to surface Hf (which had bonds to 6 O)": {"ang": [2.34], "bond_index_ICOBI": [0.23]}}, "height_of_its_lowest_F_over_the_outermost_O_ang": 0.54, "its_most_changed_bonds_free_and_adsorbed_ang": {"Si–F": [[1.559, 1.722], [1.559, 1.713], [1.559, 1.694], [1.559, 1.562]]}, "largest_move_in_the_slab_but_for_H_ang": {"O": 1.62}, "shortest_distance_to_its_periodic_images_ang": 7.07}, "parts_of_the_energy_eV": {"straining_the_slab": 1.49, "straining_the_adsorbate": 4.16, "joining_the_two_in_those_shapes": -8.27}, "rVV10's_term_within_the_whole_eV": -0.4, "bader_charges_e": {"net_on_the_adsorbate's_atoms": -0.01, "at_its_closest_bonds_before_and_after": {"adsorbate Si (which had bonds to 4 F)": [3.4, 3.38], "surface O (which had bonds to 2 Hf)": [-1.32, -1.54], "surface Hf (which had bonds to 5 O)": [2.65, 2.66], "adsorbate F (which had bonds to 1 Si)": [-0.85, -0.85]}}, "dipole_of_the_free_adsorbate_debye": 0.0, "shift_of_the_vacuum_level_on_adsorption_eV": 0.35, "vibrations": {"about": "Harmonic and unscaled. The slab is fixed but for atoms bonded to the adsorbate (unless 6.5 or more times as heavy as their partner), so some modes are partly the slab's. The zero-point change is with all of it fixed. The adsorbed list has only modes with over 12% of their kinetic energy on the adsorbate, so it may lack the Si–O stretching against the surface, in which mostly the slab's lighter atom moves. Modes against the surface are rough, and those under 100 cm⁻¹ aren't listed.", "free_per_cm": [1028, 1026, 1025, 790, 381, 380, 380, 260, 259], "adsorbed_per_cm": [1025, 875, 698, 667, 588, 533, 502, 455, 437, 397, 299, 234, 193, 177, 161, 135, 120], "change_of_zero_point_energy_on_adsorption_eV": 0.04}, "other_relaxed_structures": [{"binding": "1 of its F is bonded to 2 Hf of the surface; 1 of its F is bonded to 1 Hf of the surface; its Si is bonded to 2 O of the surface.", "closest_bonds": ["adsorbate F (which had bonds to 1 Si) to surface Hf (which had bonds to 5 O), 2.17 Å", "adsorbate F (which had bonds to 1 Si) to surface Hf (which had bonds to 5 O), 2.21 Å"], "energy_from_the_same_zero_eV": -2.51}, {"binding": "Its Si is bonded to 1 O of the surface; 1 of its F is bonded to 2 Hf of the surface; 2 of its F are each bonded to 1 Hf of the surface. Within the slab 1 Hf–O bond opened and 1 Hf–O bond formed.", "closest_bonds": ["adsorbate Si (which had bonds to 4 F) to surface O (which had bonds to 2 Hf), 1.64 Å", "adsorbate F (which had bonds to 1 Si) to surface Hf (which had bonds to 5 O), 2.35 Å"], "energy_from_the_same_zero_eV": -2.49}], "structure": {"about": "In Å, from the slab's nearest atom, with z along the outward normal.", "cell_ang": [[10.179, 0.0, 0.0], [0.0, 10.368, 0.0], [0.0, 0.0, 27.0]], "adsorbate": ["Si -1.25 -0.08 1.05", "F -2.85 -0.32 0.48", "F -1.07 0.03 2.60", "F -1.17 -1.77 0.94", "F -1.74 1.55 0.82"], "nearest_atoms_of_the_slab": ["O 0.00 0.00 0.00", "Hf -3.34 1.40 -0.80", "Hf -0.03 -1.83 -1.10", "O -1.94 2.50 -1.62", "O -3.99 -0.22 -1.90", "O 1.01 -3.11 -0.01", "O -1.79 -2.71 -1.57", "O 0.78 2.67 0.01", "O -4.43 -2.73 0.01", "O -4.54 2.55 0.11", "Hf -0.49 3.79 -1.03", "Hf -5.54 -1.41 -1.08", "Hf -3.16 -3.96 -0.86", "O -1.19 -0.59 -2.75", "O -1.70 -5.25 -0.20", "Hf 1.78 1.13 -0.82"]}}, "orbital_levels_from_the_vacuum_eV": {"about": "A thin slab's edges differ from a thick crystal's, and may be those of either face. An empty level within 1.2 eV of the vacuum is left out.", "r²SCAN+rVV10": {"clean_slab_over_the_whole_zone": {"highest_filled": -7.39, "lowest_empty": -3.16}, "free_adsorbate": {"highest_filled": -11.15}, "with_the_adsorbate_on_the_mesh": {"highest_filled": -7.69, "lowest_empty": -3.5, "shares_of_those_on_the_adsorbate": [0.0, 0.0]}}, "HSE06": {"clean_slab_over_the_whole_zone": {"highest_filled": -8.09, "lowest_empty": -2.76}, "free_adsorbate": {"highest_filled": -12.4}, "with_the_adsorbate_on_the_mesh": {"highest_filled": -8.43, "lowest_empty": -3.14, "shares_of_those_on_the_adsorbate": [0.0, 0.0]}}}, "runs_below": "They are those on the slab with its adsorbate, and any that ran out of memory. The references' had like inputs, and are left out with their warnings. The first steps were stopped after six on purpose, which the DFT code can call a failure.", "run_times": ["relaxations with a learned potential, and not DFT (101 atoms): 46 s on one shared H100.", "search for poses with the learned potential PET-MAD-S 1.6.0 and D3 (101 atoms): 1,521 s on 16 vCPUs (AMD EPYC).", "r²SCAN+rVV10 first steps from several poses in the DFT code, 4 runs (101 atoms): 224 to 337 s each on 8 vCPUs (AMD EPYC, Intel Xeon).", "r²SCAN+rVV10 relaxation (101 atoms): 85 s on 8 vCPUs (Intel Xeon).", "r²SCAN+rVV10 forces at displaced structures, for vibrations, in the DFT code (101 atoms): 958 s on 8 vCPUs (AMD EPYC).", "r²SCAN+rVV10 single point, 4 runs (101 atoms): 138 to 364 s each on 8 vCPUs (AMD EPYC, Intel Xeon).", "rev-vdW-DF2 and RPBE single points, 2 runs (101 atoms): 54 to 83 s each on 8 vCPUs (AMD EPYC, Intel Xeon).", "HSE06 single point, 2 runs (101 atoms): 712 to 1,103 s each on 8 vCPUs (AMD EPYC, Intel Xeon).", "ωB97M-V single point, 2 runs (101 atoms): 2,400 to 5,671 s each on 8 vCPUs (AMD EPYC, Intel Xeon)."]}